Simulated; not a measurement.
{"formula": "Mn3NiRh12", "space_group": "P4/mmm", "property": "magnetic ground state among collinear orders", "method": {"name": "r²SCAN", "program": "dft", "known_error": "On metals of V to Ni other than oxides and halides in our tests, it told rightly whether a magnet has a net moment or is an antiferromagnet in 82 of 96, made strong magnets' net moments 14% too large on average, and gave moments to 13 of 22 that have no magnetic order. Its competing phases and elements may have used any of our builds. Put on one zero, their energies agreed within 0.13 meV per atom in nine of ten, but about one magnetic run in fifty ended in another state."}, "notes": ["The moments are spins alone, and a site's is that within a sphere whose radius is about 0.4 of its atom's shortest bond.", "A label such as Mn1 counts that element's sites, in the structure's order.", "The polarisation is averaged over about 0.1 eV.", "Moments that are too large can reverse the polarisation's sign, as they do in iron.", "In our tests r²SCAN made most magnetic metals' net moments too large, a few by over half. A weak moment can be several times too large, and even a large one may not be real."], "caution": "Some of these results are doubtful; see the notes after them.", "structure": {"cell": {"a": 3.779, "c": 15.187}, "sites": [["Mn", "1a", 0, 0, 0], ["Mn", "2g", 0, 0, 0.2525], ["Ni", "1b", 0, 0, 0.5], ["Rh", "1c", 0.5, 0.5, 0], ["Rh", "1d", 0.5, 0.5, 0.5], ["Rh", "2h", 0.5, 0.5, 0.2514], ["Rh", "4i", 0, 0.5, 0.1261], ["Rh", "4i", 0, 0.5, 0.3782]], "relaxed_in": "r²SCAN", "starting_structure": "a calculated one from the Alexandria database"}, "values": {"magnetic_order": "ferrimagnetic", "kind_of_order_is_decided_in_this_method": true, "net_moment_μB_per_formula_unit": 0.95, "magnetisation_T": 0.051, "site_moments_μB": {"Mn1": -3.7, "Mn2": 3.7, "Ni": -0.97, "Rh1": -0.12, "Rh2": -0.55, "Rh5": -0.35}, "spin_polarisation_at_fermi_level_percent": 21, "list_of_orders": [{"order": "the ground state's order (spins opposed in none of the Mn1–Mn1 pairs at 3.78 Å, all of the Mn1–Mn2 pairs at 3.82 Å and none of the Mn2–Mn2 pairs at 7.52 Å)", "energy_meV_per_magnetic_atom": -58}, {"order": "spins opposed in none of the Mn1–Mn1 pairs at 3.78 Å, all of the Mn1–Mn2 pairs at 3.82 Å and all of the Mn2–Mn2 pairs at 7.52 Å", "energy_meV_per_magnetic_atom": -43}, {"order": "spins opposed in half of the Mn1–Mn1 pairs at 3.78 Å, none of the Mn1–Mn2 pairs at 3.82 Å and all of the Mn2–Mn2 pairs at 7.52 Å", "energy_meV_per_magnetic_atom": -37}, {"order": "spins opposed in all of the Mn1–Mn1 pairs at 3.78 Å, none of the Mn1–Mn2 pairs at 3.82 Å and none of the Mn2–Mn2 pairs at 7.52 Å", "energy_meV_per_magnetic_atom": -19.8}, {"order": "parallel spins", "energy_meV_per_magnetic_atom": 0}]}, "ground_state": {"method": "r²SCAN", "program": "dft", "energy_above_hull_meV_per_atom": 21}, "notes_on_the_results": {"notes": ["By their coarse meshes of k-points, the list's energies can be several meV off.", "Spins are opposed in all of the Mn2–Ni pairs at 3.76 Å and in none of the Mn1–Mn1 pairs at 3.78 Å.", "This is the lowest state found from 14 collinear starts. The list's distances and energies, per Mn or Ni atom, are from rougher runs with fewer k-points, on the structure relaxed from parallel spins. With the two compared states relaxed and with the full k-points, this state lies 57 meV per Mn or Ni atom below the state whose large Mn spins are parallel. The list leaves out further states, from −21 up."]}}